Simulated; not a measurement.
{"formula": "MnHfTiO6", "space_group": "P4_2nm", "property": "dielectric response", "method": {"name": "r²SCAN+U (U = 1.7 eV on Mn and 1.4 eV on Ti) finite displacements for the vibrations and the Born charges, by forces and Berry phases, and HSE06 perturbation theory for the electronic permittivity, at 0 K, in its magnetic order and averaged over that order's domains", "program": "dft", "known_error": "In our tests of this method on magnetic insulators in which HSE06 gave a value, most of them with a U, the electronic permittivity was typically 5% from the measured one (12 crystals, whose mean errors reached 10%), and the static one typically 7% (15, many measured at room temperature, whose mean errors reached 21%)."}, "notes": ["Perturbation theory here doesn't take r²SCAN with spin, so the electronic permittivity is HSE06's, on the same structure.", "The indices and the reflectance, at normal incidence, hold well below the gap and above the vibrations, and the polarisability is by Clausius and Mossotti's relation. A single permittivity is a mean over directions, and the single index and the reflectance follow from the mean electronic permittivity. The principal indices are listed lowest first, and the birefringence is their spread.", "Tensors have x along a and y in the plane of a and b, and a Born tensor is that of the atom at its site's listed position, with a row for each direction of the field. An element's sites are numbered in the structure's order.", "The listed frequencies are harmonic, at Γ and transverse, with each degenerate set given once. Stability away from Γ wasn't calculated.", "The static permittivity is for a cell that keeps its shape, so it leaves out any part from a piezoelectric strain.", "The values leave out spin–orbit coupling.", "The remaining notes are on the crystal's structure and ground state.", "In our tests on oxides, the gap in r²SCAN with a U missed measured ones by 0.5 eV on average, and was about as often too wide as too narrow.", "r²SCAN+U can choose the wrong magnetic order, or give one to a crystal that really has none."], "caution": "Some of these results are doubtful; see the notes after them.", "values": {"static_permittivity": 38.4, "electronic_permittivity": 5.95, "ionic_permittivity": 32.5, "refractive_index": 2.44, "principal_refractive_indices": [2.387, 2.387, 2.541], "birefringence": 0.154, "reflectance_below_the_gap": 0.175, "electronic_polarisability_Å3_per_formula_unit": 14.4, "static_permittivity_tensor": [[38.6, 0, 0], [0, 38.6, 0], [0, 0, 38.0]], "electronic_permittivity_tensor": [[5.7, 0, 0], [0, 5.7, 0], [0, 0, 6.46]], "born_charges_e": [{"site": "Mn", "mean": 4.86, "tensor": [[4.61, -0.94, 0], [-0.94, 4.61, 0], [0, 0, 5.35]]}, {"site": "Hf", "mean": 6.11, "tensor": [[5.8, -0.82, 0], [-0.82, 5.8, 0], [0, 0, 6.75]]}, {"site": "Ti", "mean": 6.38, "tensor": [[6.09, -0.88, 0], [-0.88, 6.09, 0], [0, 0, 6.96]]}, {"site": "O1", "mean": -2.83, "tensor": [[-2.52, -1.34, 0.04], [-1.34, -2.52, 0.04], [0.04, 0.04, -3.45]]}, {"site": "O2", "mean": -2.87, "tensor": [[-2.77, -1.61, -0.17], [-1.61, -2.77, -0.17], [-0.23, -0.23, -3.08]]}, {"site": "O3", "mean": -2.97, "tensor": [[-2.95, -1.76, 0.34], [-1.76, -2.95, 0.34], [0.18, 0.18, -3.01]]}], "infrared_active_frequencies_cm-1": [66, 154, 177, 238, 268, 288, 304, 340, 343, 360, 399, 429, 436, 470, 488, 514, 529, 532, 557, 633, 707, 762], "permittivity_that_each_adds": [1.06, 0.0, 6.52, 5.8, 9.71, 0.45, 0.19, 1.58, 3.71, 0.13, 0.0, 0.94, 0.05, 0.19, 1.17, 0.04, 0.32, 0.01, 0.59, 0.0, 0.0, 0.0], "other_optical_frequencies_cm-1": [125, 130, 195, 259, 292, 339, 349, 401, 429, 438, 556, 627, 676, 718, 806], "highest_polar_longitudinal_frequency_cm-1": 789}, "structure": {"cell": {"a": 4.616, "c": 9.071}, "sites": [["Mn", "2a", 0, 0, 0], ["Hf", "2a", 0, 0, 0.3322], ["Ti", "2a", 0, 0, 0.666], ["O", "4c", 0.1836, 0.1836, 0.8376], ["O", "4c", 0.1976, 0.1976, 0.1558], ["O", "4c", 0.2052, 0.2052, 0.5078]], "relaxed_in": "r²SCAN+U (U = 1.7 eV on Mn and 1.4 eV on Ti)", "starting_structure": "a calculated one from the Alexandria database"}, "ground_state": {"method": "r²SCAN+U", "program": "dft", "energy_above_hull_meV_per_atom": 58, "magnetic_order": "antiferromagnetic"}, "notes_on_the_results": {"notes": ["Of the 32.5 that the ions add to the mean permittivity, 9.71 comes from the vibration at 268 cm⁻¹ (kinetic energy 61% Ti and 36% O), 6.52 from that at 177 cm⁻¹ (45% Hf and 40% O) and 5.80 from that at 238 cm⁻¹ (46% O and 45% Hf). The lowest vibration that adds 0.1 or more is at 66 cm⁻¹ (81% Hf and 14% Ti), and adds 1.06. The polar vibrations' mean frequency, weighted by what each adds and taken over inverse squares, is 207 cm⁻¹.", "The lowest optical vibration's kinetic energy is 81% Hf and 14% Ti, and the highest one's 99% O.", "Where the gap without exact exchange is narrow or closed, as it is here, HSE06's electronic permittivity can be far off.", "For comparison, the crystal was relaxed again and calculated wholly in PBEsol, with a U of 3.9 eV on Mn. Its volume there is 0.5% smaller. Its gap on the k-mesh is then 0.89 eV. That gives a mean electronic permittivity of 7.60 and a static one of 41.6, with the lowest vibration at 57 cm⁻¹. That relaxation, and any run in PBEsol with phonons or Berry phases, count in this record's times, but not in its values."]}, "run_times": {"this_property": ["r²SCAN+U finite-difference Γ-point phonons with their ground state (36 atoms, 72 k-points, spin-polarised): 86 min on 16 vCPUs (Intel Xeon).", "r²SCAN+U single point with Berry-phase polarisation, 55 runs (36 atoms, 128 k-points, spin-polarised): 70 s to 8.7 min each on 16 vCPUs, summing to 3.0 h.", "HSE06 single point (36 atoms, 24 k-points, spin-polarised): 1.8 min on 16 vCPUs (Intel Xeon).", "HSE06 DFPT permittivity and Born charges with their ground state (36 atoms, 24 k-points, further k-points of its own for the field's response, spin-polarised): 19 min on 32 vCPUs (Intel Xeon).", "PBEsol+U single point (36 atoms, 24 k-points, spin-polarised): 48 s on 4 vCPUs (Intel Xeon).", "PBEsol+U single point, 2 runs (36 atoms, 96 k-points, spin-polarised): 36 to 78 s each on 16 vCPUs (Intel Xeon).", "PBEsol+U relaxation (36 atoms, 60 k-points, spin-polarised, 6 steps): 68 s on 16 vCPUs (Intel Xeon).", "PBEsol+U single point with band energies, 2 runs (36 atoms, 96 k-points, spin-polarised): 34 s (bands at 5 k-points) and 3.2 min (bands at 129 k-points) on 16 vCPUs (Intel Xeon).", "PBEsol+U DFPT Γ-point phonons, permittivity and Born charges with their ground state (36 atoms, 72 k-points, further k-points of its own for the field's response, spin-polarised): 21 min on 16 vCPUs (Intel Xeon).", "Together these used 88 vCPU-hours."]}}